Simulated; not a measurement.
{"material": "amorphous Hf₇₇Al₁₅Zr₈ oxide", "nominal_atomic_percent": {"Al": 5.13, "Hf": 26.32, "O": 65.81, "Zr": 2.74}, "how_its_cells_were_made": "The learned potential PET-MAD-S 1.6 cooled 6 melts of about 99 atoms (starting temperature 3900 to 4500 K) at 87 to 99 K/ps, with its pressure corrected to DFT's, to 45% of their starting temperature, and then to 300 K in a few ps. VASP, in r²SCAN+rVV10 without spin, then relaxed each glass's atoms and volume at 0 K. Springs kept the hot anions from pairing. So fast a quench leaves more disorder than a real glass has, and the composition may really crystallise or unmix.", "cell": "Number 1 of 6. One cell's values scatter about the glass's.", "atoms_in_the_cell": {"Al": 6, "Hf": 27, "O": 67, "Zr": 2}, "structure": {"method": "A learned potential's quench, last relaxed in r²SCAN+rVV10 by our DFT code.", "cubic_cell_side_angstrom": 10.751, "positions_angstrom": {"Al": [[2.28, 8.68, 1.7], [2.16, 0.2, 10.42], [0.02, 10.2, 2.76], [5.54, 0.34, 2.63], [7.52, 9.55, 3.03], [6.16, 5.39, 2.87]], "Hf": [[7.24, 10.04, 10.38], [6.96, 0.55, 6.06], [7.16, 5.81, 7.95], [10.45, 6.46, 7.82], [9.61, 3.08, 8.17], [1.44, 8.68, 5.77], [10.37, 8.29, 0.12], [5.65, 8.63, 8.1], [4.87, 2.92, 6.64], [3.27, 6.07, 3.32], [1.62, 3.91, 6.01], [2.18, 1.01, 7.34], [7.67, 6.5, 0.19], [2.52, 0.65, 4.04], [4.75, 1.13, 9.46], [5.1, 8.04, 5.18], [10.48, 6.38, 2.86], [10.03, 1.36, 0.53], [9.51, 10.04, 8.03], [7.3, 2.56, 3.34], [10.17, 1.08, 5.54], [0.78, 4.94, 0.06], [2.45, 8.01, 9.0], [3.86, 4.57, 9.04], [3.89, 3.03, 1.31], [0.78, 3.22, 2.88], [8.94, 8.13, 5.08]], "O": [[8.79, 2.43, 4.78], [7.53, 9.54, 8.27], [8.74, 6.47, 3.86], [3.03, 7.75, 4.82], [8.9, 1.28, 7.29], [2.64, 2.33, 2.72], [7.31, 4.8, 9.87], [8.24, 1.84, 1.63], [8.36, 8.44, 0.29], [2.96, 10.72, 8.82], [1.38, 5.3, 2.07], [9.0, 0.09, 9.87], [7.12, 4.12, 1.88], [2.27, 9.2, 0.02], [3.14, 2.21, 5.82], [5.75, 9.75, 6.26], [0.47, 10.66, 7.03], [10.7, 1.3, 2.57], [10.17, 4.47, 3.67], [7.0, 0.39, 3.79], [4.26, 10.58, 3.63], [3.75, 8.51, 7.57], [0.16, 9.05, 9.11], [5.54, 4.48, 7.78], [3.42, 7.49, 2.03], [6.99, 4.44, 4.26], [2.67, 10.43, 5.86], [8.24, 4.11, 7.2], [0.87, 6.8, 9.88], [9.23, 9.26, 3.18], [0.67, 7.94, 1.86], [4.47, 4.69, 2.34], [8.46, 6.46, 6.38], [0.58, 2.41, 7.17], [1.9, 10.15, 2.56], [5.94, 7.08, 6.72], [6.61, 6.67, 1.77], [6.04, 2.2, 5.2], [6.93, 8.46, 4.28], [3.56, 6.46, 9.45], [0.49, 10.34, 4.54], [1.49, 7.35, 7.32], [5.51, 2.03, 2.19], [2.15, 4.66, 4.31], [0.03, 4.57, 8.95], [8.88, 6.67, 8.98], [0.92, 2.24, 4.73], [10.03, 8.34, 6.79], [2.62, 4.07, 10.66], [5.3, 9.87, 9.67], [8.71, 10.22, 5.71], [8.95, 2.65, 9.94], [0.03, 3.32, 0.99], [5.08, 3.24, 10.33], [6.49, 9.95, 1.64], [6.39, 7.19, 9.35], [0.23, 7.59, 4.51], [10.48, 10.13, 1.0], [9.69, 6.2, 0.93], [3.57, 2.42, 8.33], [5.81, 1.41, 7.61], [0.85, 1.25, 10.01], [2.98, 4.6, 7.23], [6.56, 1.19, 10.35], [5.13, 6.34, 4.1], [10.67, 4.97, 6.36], [3.52, 1.12, 0.37]], "Zr": [[7.18, 3.05, 0.18], [8.77, 4.78, 5.16]]}}, "density": {"method": "The volume that VASP's r²SCAN+rVV10 gave after the learned potential's quench.", "known_error": "It was 4% from the measured density (root mean square) in 45 oxide glasses and dense films.", "g_per_cm3": 8.33}, "thermal_conductivity": {"method": "Calculated by the harmonic theory of Allen and Feldman, in r²SCAN+rVV10 without spin, by our plane-wave PAW DFT code. That relaxed the cell's atoms again at its volume, to 0.003 eV/Å, and found its force constants by perturbation theory, at 500 eV and Γ. They were interpolated to 4×4×4 wavevectors, with the long-ranged forces of the Born charges. A mode's diffusivity sums its couplings to the others by the heat flux, and we gave that sum's delta function a Gaussian's standard deviation of 1.2 meV, which is four spacings of the lower half of the modes. The modes have Bose–Einstein statistics, and the structure is frozen at every temperature. Anharmonicity, the long free paths of sound waves, any electrons' heat and a film's interfaces are left out.", "known_error": "It usually reads low, and it failed its check on films. For about 55 bulk oxide glasses at room temperature, it gave a median 0.8 of the measured value, and 0.65 to 1.1 for eight in ten. About a quarter of those were measured as diffusivities, which we multiplied by our own heat capacities. For 19 oxide and nitride films the median was 0.8 too, but that range was 0.5 to 1.6, and it predicted the changes between one laboratory's films no better than assuming none. In–Zn and In–Ga–Zn oxides read 0.45 to 0.75, and no oxide of Hf or Zr could be checked. Other temperatures are nearly unchecked, and the cold values can be much lower still, as Si₃N₄'s was at 100 K.", "cautions": ["Some of these results are doubtful; see the notes after them."], "at_300_k_w_per_m_k": 0.847, "along_x_y_and_z_at_300_k_w_per_m_k": [0.867, 0.831, 0.842], "by_temperature_w_per_m_k": {"100 K": 0.409, "150 K": 0.567, "200 K": 0.689, "250 K": 0.781, "300 K": 0.847, "400 K": 0.932, "500 K": 0.979, "600 K": 1.01}, "notes_on_the_results": {"cautions": ["In this cell, some interpolated modes away from Γ are imaginary, and are left out."]}}, "dielectric_response": {"method": "Perturbation theory in r²SCAN+rVV10 by our DFT code, on a shifted 2×2×2 mesh, with the ions' part from the harmonic modes at Γ. One soft mode can dominate that part in a cell.", "known_error": "These weren't themselves checked against measurements. In 356 oxide cells both constants were a median 2% above those of a method in VASP, whose static constant erred by about 25% against measured oxides. That one was 1.6 to 1.8 times too high for five of nine films with much La or Zr, and only 0.4 to 0.6 of the four highest measured constants, those of Nb₂O₅, SrTa₂O₆, LaLuO₃ and a bismuth borate.", "electronic_dielectric_constant": 4.15, "static_dielectric_constant": 20.9, "mean_born_charges_e": {"Al": 3.01, "Hf": 4.95, "O": -2.41, "Zr": 4.94}}, "run_times": ["r²SCAN+rVV10 relaxation, perturbation theory with a field and Allen–Feldman sums in our DFT code (102 atoms): 868 s on 16 vCPUs (AMD EPYC)."]}